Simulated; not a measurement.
{"formula": "BaMg2Zr2O7", "space_group": "I4/mmm", "property": "refractive index and optical absorption", "method": {"name": "r²SCAN by independent particles, moved to HSE06's gap, without excitons, local fields, phonons or spin–orbit coupling", "program": "dft", "known_error": "In our tests on 54 crystals with direct gaps over 1.2 eV, it missed the refractive index measured below the gap by 3% on average, while Abbe numbers were about a quarter too high, and absorption near the edge was often only half the measured."}, "notes": ["The remaining notes are on the crystal's structure and ground state.", "The gap in r²SCAN is typically 20 to 30% too narrow, by our tests."], "values": {"refractive_index_at_long_wavelengths": 1.95, "electronic_permittivity": 3.79, "refractive_index_at_589_nm": 1.98, "refractive_index_at_589_nm_by_polarisation": {"across c": 1.99, "along c": 1.96}, "birefringence_at_long_wavelengths": 0.024, "birefringence_at_589_nm": 0.03, "abbe_number": 39, "onset_of_direct_absorption_at_1_per_μm_eV": 5.26, "onset_above_band_gap_eV": 0.57, "onset_of_direct_absorption_at_10_per_μm_eV": 5.83, "direct_absorption_at_589_nm_per_μm": 0, "efficiency_of_an_ideal_solar_cell_0.5_μm_thick_by_direct_absorption_percent": 0.0}, "structure": {"cell": {"a": 4.188, "c": 17.601}, "sites": [["Ba", "2a", 0, 0, 0], ["Mg", "4d", 0, 0.5, 0.25], ["Zr", "4e", 0, 0, 0.382], ["O", "2b", 0, 0, 0.5], ["O", "4e", 0, 0, 0.2624], ["O", "8g", 0, 0.5, 0.1228]], "relaxed_in": "r²SCAN", "starting_structure": "a calculated one from the Alexandria database"}, "ground_state": {"method": "r²SCAN", "program": "dft", "energy_above_hull_meV_per_atom": 68, "magnetic_order": "none"}, "notes_on_the_results": {"notes": ["Every transition is moved up by 1.03 eV, which makes the least direct gap 5.23 eV, as in HSE06. The band gap in HSE06 is 4.69 eV, and without phonons nothing is absorbed between the two.", "The transition across r²SCAN's least direct gap, at Γ, is allowed: its Kane energy 2|p|²/m is 1.96 eV, as a mean over polarisations (2.9 across c and 0.00 along c). That is summed over the 2 transitions within about 0.03 eV of the lowest.", "Some polarisation reaches 1 per μm at 5.24 eV, and at 5.69 eV all of them do, a spread of 0.44 eV. By axis, it is first reached at 5.24 eV across c and 5.69 eV along c.", "Up to 12 eV, the mean ε₂, smoothed by 0.1 eV, has peaks of 7.0 at 7.9 eV, 4.7 at 9.6 eV and 5.5 at 11.1 eV.", "The onsets share the error of HSE06's gap. In our tests on crystals other than halides to which it gave 4 to 6 eV, HSE06 missed 14 measured band gaps by 0.4 eV on average, nearly always too narrow, and 28 edges of absorption by as much, either way."]}, "run_times": {"this_property": ["HSE06 single point with band energies (12 atoms, 75 k-points, bands at 4 k-points): 18 s on 16 vCPUs (AMD EPYC).", "r²SCAN single point with independent-particle optics, 2 runs (12 atoms, 100 k-points): 11 s (1 k-point for the optics, 36 empty bands) and 3.1 min (50 empty bands, k·p interpolation between the k-points) on 4 vCPUs (AMD EPYC).", "Together these used 18 vCPU-minutes."]}}